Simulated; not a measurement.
{"formula": "Y2AuAl", "space_group": "Amm2", "property": "plasma frequency and Fermi velocity", "method": {"name": "r²SCAN", "program": "The DFT code and BoltzTraP2 26.3.1", "known_error": "In our tests on 28 metals, its plasma frequencies missed the measured ones by 13% in the median and were mostly too high, most of all in the magnets Fe and FeSn, at 1.7 and 2.6 times the measured."}, "notes": ["BoltzTraP2 interpolated the bands from 342 irreducible k-points. The sums over the Fermi surface are at 300 K, without spin–orbit coupling. The plasma frequency is Drude's, unscreened. All electrons are taken to have one mean free path λ, which isn't calculated. Correlations that make electrons heavier are left out."], "values": {"plasma_frequency_eV": 3.21, "rms_fermi_velocity_1e5_m_per_s": 3.77, "resistivity_times_mean_free_path_1e-16_ohm_m2": 18.8, "lowest_plasma_frequency_eV": 2.14, "highest_plasma_frequency_eV": 4.54, "resistivity_times_mean_free_path_along_best_axis_1e-16_ohm_m2": 10.3, "resistivity_times_mean_free_path_along_worst_axis_1e-16_ohm_m2": 39.0}, "structure": {"cell": {"a": 4.469, "b": 3.874, "c": 11.248}, "sites": [["Y", "2a", 0, 0, 0], ["Y", "2b", 0.5, 0, 0.2931], ["Au", "2a", 0, 0, 0.7214], ["Al", "2b", 0.5, 0, 0.5747]], "relaxed_in": "r²SCAN", "starting_structure": "a calculated one from the Alexandria database"}, "ground_state": {"method": "r²SCAN", "program": "dft", "energy_above_hull_meV_per_atom": 30, "magnetic_order": "none"}, "notes_on_the_results": {"notes": ["The plasma frequency is 4.54 eV along b, 2.41 along a and 2.14 along c, with a root mean square of 3.21. On their own k-mesh, these sums have 0.68 states per eV and atom at the Fermi level.", "The resistivity times λ is 10.3 × 10⁻¹⁶ Ω m² along b, 27.5 along a and 39.0 along c, with a harmonic mean of 18.8."]}, "run_times": {"this_property": ["r²SCAN single point with band energies, 3 runs (4 atoms, 480 k-points): from 12 s (bands at 136 k-points) to 24 s (bands at 320 k-points) on 4 vCPUs (AMD EPYC), summing to 53 s.", "BoltzTraP2, band interpolation and Boltzmann transport, 2 runs (4 atoms, 5 bands): 4 s (136 irreducible k-points) and 5 s (342 irreducible k-points) on 4 vCPUs (AMD EPYC).", "Together these used 4.1 vCPU-minutes."]}}